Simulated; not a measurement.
{"property": "adsorption energy beyond DFT", "adsorbate": "MoO2Cl2", "adsorbate_name": "dichlorodioxomolybdenum", "adsorbate_formula": "Cl2MoO2", "surface": "bare Cu(111)", "series": ["Adsorption of compounds of Mo on bare Cu(111), changing the ligands", "Adsorption of the compounds MO2Cl2 on bare Cu(111), changing the central atom M", "Adsorption of MoO2Cl2 on the close-packed faces of bare metals, changing the metal", "Adsorption of MoO2Cl2 on bare Cu, changing the face", "Adsorption of MoO2Cl2 on the metals, nitrides and oxides that meet in selective deposition, changing the surface"], "definition": "The energy of the slab with one adsorbate, less those of the relaxed clean slab and the free adsorbate, so that a negative one means binding. It has no zero-point, thermal or spin–orbit term.", "slab": "The slab was cut from the bulk crystal, with 4 atomic layers. The lowest 2 are held at the bulk's places. Its cell has 64 Cu, and one adsorbate on one side, which is 1.14 per nm².", "structures": "A value beyond DFT is from single points on r²SCAN+rVV10's lattice and structures, and not at its own minimum. The structure with the adsorbate is the lowest found in which it stays whole, from poses that learned potentials proposed. Its Mo is bonded to 2 Cu of the surface; 1 of its Cl is bonded to 2 Cu of the surface; 1 of its O is bonded to 2 Cu of the surface; 1 of its Cl is bonded to 1 Cu of the surface.", "methods": {"RPA": "Exact exchange and the RPA's correlation on PBEsol's orbitals, with PAW, cutoffs of 570 eV for the orbitals and 200 eV for the response, and the DFT code's own corrections for that cutoff and for the mesh. It takes the whole slab, without spin, in a cell 22 Å high, with a shifted 2×2 mesh, and the free adsorbate in a box. The slab has Fermi–Dirac smearing of 0.1 eV.", "the functionals": "Plane-wave PAW DFT, with a dipole correction and Gaussian smearing of 0.2 eV, extrapolated to none. r²SCAN+rVV10 relaxed the slabs at a cutoff of 570 eV with a shifted 2×2 mesh, and their energies are single points with a shifted 4×4 mesh. rev-vdW-DF2 and vdW-DF2 each relaxed the lowest structure and its references again, with no search of its own (so a looser form may be lower in it) and with the slab scaled to its own lattice, at 510 eV (570 for vdW-DF2). The free adsorbate is in a box, at Γ with 0.01 eV of smearing. The DFT code's cutoffs are the middle of a smooth edge, and its single points have its search for lower electronic states. The slab's runs have no spin, and that with the adsorbate was tested for a magnetic state."}, "known_errors": {"beyond DFT": "This sort of face and adsorbate is unchecked against measurements. Against 16 measured energies of NH₃ and small organic molecules on Cu, Ag, Au and Pt, RPA erred by 0.12 eV (18%) on average, and missed our marks for changes between like cases; r²SCAN+rVV10 erred by 0.22 eV (31%) in the same cases. In tests of convergence alone, a finer mesh or a higher response cutoff moved the RPA by 0.01 eV (1%) on average.", "the functionals": "Against 16 measured energies of NH₃ and small organic molecules on Cu, Ag, Au and Pt, r²SCAN+rVV10 failed our check. It missed them by 0.22 eV on average (31% of their mean), always binding too strongly, and changes between like cases by 0.22 eV (42%). The other methods' errors in the energies were 11% in rev-vdW-DF2, 34% in vdW-DF2 and 55% in RPBE (4 cases). None of those adsorbates had Cl or Mo. Against the RPA on its own structures, on Cu, Ru, Mo and TiN, r²SCAN+rVV10 bound molecules more strongly by 0.42 eV on average (44%, in 38 cases), and atoms and radicals by 0.45 eV (12%, in 17). rev-vdW-DF2 did so by 21% and 13%. In 70 random cases, two searches that were at least as thorough as this one differed by over 0.05 eV in five (by up to 1.2 eV, or about 50%), and in a sixth only one of them found a minimum with the molecule whole. So a lower structure is missed in a few per cent or more. In 25 cases, 1.3 to 2 times the area moved the energy by 0.02 eV on average (1%), and 0.19 at most. On ten metallic faces two more held layers moved CO's and O's energies by 0.06 eV on average (2%), and by 0.13 at most."}, "notes": ["In r²SCAN+rVV10 the search also met a lower product of a reaction, so the whole adsorbate is at best metastable."], "doubts": ["Some of these results are doubtful; see the notes after them."], "adsorption_energy_eV": {"RPA": -1.09, "r²SCAN+rVV10": -1.47}, "agreement": "All the methods agree on the sign.", "structure": {"about": "In Å, from the slab's nearest atom, with z along the outward normal.", "cell_ang": [[10.07, 0.0, 0.0], [-5.035, 8.721, 0.0], [0.0, 0.0, 27.0]], "adsorbate": ["Mo 0.80 1.80 2.20", "O 0.39 3.05 3.24", "O -0.67 0.89 1.77", "Cl 2.29 0.06 2.66", "Cl 3.20 3.25 2.04"], "nearest_atoms_of_the_slab": ["Cu 0.00 0.00 0.00", "Cu -1.23 2.24 0.07", "Cu 3.84 2.23 0.03", "Cu 2.57 4.45 0.06", "Cu 1.29 2.31 -0.16", "Cu 2.53 0.05 0.11", "Cu -2.53 0.02 -0.04", "Cu 5.11 4.43 -0.04", "Cu 0.01 4.41 0.01", "Cu -1.23 -2.14 -0.05", "Cu 1.29 -2.15 -0.03", "Cu 3.81 -2.14 -0.02", "Cu -3.73 2.22 -0.04", "Cu -1.22 0.78 -2.03", "Cu 5.07 0.04 -0.02"]}, "notes_on_the_results": {"doubts": ["It counts as whole, but has 1 Mo–Cl bond stretched by over 18%, and so has gone part of the way to a reaction."]}, "run_times": ["the RPA on PBEsol's orbitals, in the DFT code, 2 runs (64 to 69 atoms): 107 to 112 s each on one H200.", "the RPA on PBEsol's orbitals, for the free adsorbate, in the DFT code (5 atoms): 26 s on one H200."]}